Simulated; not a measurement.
{"formula": "ThPtGa", "space_group": "P-62m", "property": "electric field gradients and quadrupole couplings", "method": {"name": "r²SCAN", "program": "dft", "known_error": "These runs use's own PAW data, which differ from the ground state's."}, "notes": ["The gradients are for atoms at rest. Vzz is the tensor's principal value of largest size. A coupling is the size of eQVzz/h, for the isotope's tabulated quadrupole moment Q (Stone, IAEA, INDC(NDS)-0833, 2021). A site's number counts its element's sites in the structure's order.", "Spin–orbit coupling is left out, which can move the gradients at and beside Th and Pt. In our tests it moved some heavy elements' by next to nothing, and Bi's in Bi₂Se₃ by over half."], "caution": "Some of these results are doubtful; see the notes after them.", "structure": {"cell": {"a": 7.347, "c": 4.092}, "sites": [["Th", "3f", 0.4146, 0, 0], ["Pt", "1a", 0, 0, 0], ["Pt", "2d", "1/3", "2/3", 0.5], ["Ga", "3g", 0.7609, 0, 0.5]], "relaxed_in": "r²SCAN", "starting_structure": "a calculated one from the Materials Project"}, "values": {"sites": {"Th": {"Vzz_1e21_V_per_m2": -18.3, "asymmetry": 0.04, "isotope": "229Th", "quadrupole_coupling_size_MHz": 1377, "highest_NQR_line_MHz": 413}, "Pt1": {"Vzz_1e21_V_per_m2": -2.02, "asymmetry": 0.0, "Vzz_axis": "along c"}, "Pt2": {"Vzz_1e21_V_per_m2": 37.9, "asymmetry": 0.0, "Vzz_axis": "along c"}, "Ga": {"Vzz_1e21_V_per_m2": -3.95, "asymmetry": 0.68, "isotope": "69Ga", "quadrupole_coupling_size_MHz": 16.3, "highest_NQR_line_MHz": 8.76}}}, "ground_state": {"method": "r²SCAN", "program": "dft", "energy_above_hull_meV_per_atom": 0, "magnetic_order": "none"}, "notes_on_the_results": {"notes": ["By Löwdin's projections in the DFT code, Pt1's d orbitals hold 8.82 electrons, and dxy + dx²−y² − (dxz + dyz)/2 − dz² is +0.03, with z along the axis of Vzz; Pt2's d orbitals hold 8.82 electrons, and dxy + dx²−y² − (dxz + dyz)/2 − dz² is +0.06, with z along the axis of Vzz. These counts move charge from anions to cations, so they compare only between sites with like neighbours, and to about 0.03 electron. A positive imbalance makes Vzz more positive, but uneven p orbitals, which aren't counted, often outweigh it.", "The gradient at Pt1 and Pt2 is what is left of large parts that cancel.", "At Th and Ga, a coarser mesh of k-points may change the gradient by up to a quarter, or by 0.04 × 10²¹ V/m² where it is small.", "We haven't compared a gradient at Th, Pt1 and Pt2 with measurement, so the known error doesn't cover it.", "The remaining notes are on the crystal's structure and ground state.", "Learned potentials relaxed some other structures of this formula and put them higher, and DFT didn't calculate them, so one may still be lower."]}, "run_times": {"this_property": ["r²SCAN single point with electric field gradients (9 atoms, 2,420 k-points): 3.8 min on 4 vCPUs (Intel Xeon).", "r²SCAN single point with electric field gradients on a coarser k-mesh as a check (9 atoms, 1,296 k-points): 83 s on 4 vCPUs (Intel Xeon).", "r²SCAN single point (9 atoms, 588 k-points): 41 s on 4 vCPUs (AMD EPYC).", "Together these used 23 vCPU-minutes."]}}